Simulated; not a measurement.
{"formula": "BaNb10SiO19", "space_group": "P6_3", "property": "refractive index and optical absorption", "method": {"name": "r²SCAN by independent particles, moved to HSE06's gap, without excitons, local fields, phonons or spin–orbit coupling", "program": "dft", "known_error": "We have no test on magnets, and in our tests on 54 other crystals with direct gaps over 1.2 eV, it missed the refractive index measured below the gap by 3% on average."}, "notes": ["The onsets share the error of HSE06's gap. We have no test on such magnets, and in our tests on 44 magnetic insulators of 3d metals HSE06 missed the measured gap by 0.7 eV on average.", "The remaining notes are on the crystal's structure and ground state.", "r²SCAN can choose the wrong magnetic order, or give one to a crystal that really has none."], "caution": "Some of these results are doubtful; see the notes after them.", "structure": {"cell": {"a": 7.772, "c": 14.521}, "sites": [["Ba", "2b", "1/3", "2/3", -0.0004], ["Nb", "2b", "1/3", "2/3", 0.2595], ["Nb", "6c", 0.0464, 0.8195, 0.4182], ["Nb", "6c", 0.1145, 0.639, 0.7528], ["Nb", "6c", 0.1368, 0.4503, 0.5917], ["Si", "2a", 0, 0, 0.2012], ["O", "2a", 0, 0, 0.3148], ["O", "6c", 0.0503, 0.7923, 0.9927], ["O", "6c", 0.079, 0.8508, 0.6716], ["O", "6c", 0.0953, 0.6427, 0.5101], ["O", "6c", 0.1001, 0.592, 0.1721], ["O", "6c", 0.1338, 0.4355, 0.839], ["O", "6c", 0.1587, 0.4245, 0.3292]], "relaxed_in": "r²SCAN", "starting_structure": "a calculated one from the Materials Project"}, "values": {"refractive_index_at_long_wavelengths": 3.1, "electronic_permittivity": 9.63, "refractive_index_at_589_nm": 3.31, "refractive_index_at_589_nm_by_polarisation": {"across c": 3.42, "along c": 3.08}, "birefringence_at_long_wavelengths": 0.323, "birefringence_at_589_nm": 0.475, "abbe_number": null, "onset_of_direct_absorption_at_1_per_μm_eV": 1.21, "onset_above_band_gap_eV": 0.01, "onset_of_direct_absorption_at_10_per_μm_eV": 1.79, "direct_absorption_at_589_nm_per_μm": 22, "efficiency_of_an_ideal_solar_cell_0.5_μm_thick_by_direct_absorption_percent": 32.6}, "ground_state": {"method": "r²SCAN", "program": "dft", "energy_above_hull_meV_per_atom": 0, "magnetic_order": "antiferromagnetic"}, "notes_on_the_results": {"notes": ["Every transition is moved up by 0.62 eV, which makes the least direct gap 1.21 eV, as in HSE06. That is also its band gap, to within 0.02 eV.", "The transition across r²SCAN's least direct gap is weak: its Kane energy 2|p|²/m is 0.02 eV, as a mean over polarisations (0.03 across c and 0.00 along c). The first transition at that point whose mean Kane energy is 1 eV or more lies 1.78 eV higher.", "The polarisations' onsets lie close together: their spread, from where one reaches 1 per μm to where all do, is 0.04 eV.", "Up to 8 eV, the mean ε₂, smoothed by 0.1 eV, has peaks of 7.0 at 2.0 eV, 7.9 at 2.8 eV, 8.3 at 5.5 eV and 6.2 at 6.6 eV.", "Light of 589 nm lies above the direct gap, so the index there is the real part of a complex one, which we haven't tested and which can change fast with the wavelength. The mean index doesn't rise from 656 nm to 486, where it is 3.72 and 3.22, so it has no Abbe number.", "Sunlight (AM1.5G) offers 39.9 mA/cm² above the band gap of 1.20 eV, of which a film 500 nm thick on a mirror, with no reflection at its front, absorbs 39.0. With only the radiative loss of a perfect absorber with that gap, a film's efficiency would be 32.6%. That is as uncertain as the absorption near the edge.", "The shift exceeds the gap that it corrects, so the strength of the absorption near the edge is uncertain. Where that absorption is strong, the index is uncertain too, even at long wavelengths. In a magnet one shift for all transitions is crude, and those within an ion's own shell, which colour many such crystals, are missing.", "The order of its spins splits polarisations that the given structure makes alike, so the spread of the onsets is unsure, and the birefringence may owe something to that order.", "HSE06 can hold up moments and open a false gap in a compound of a 4d or 5d metal that is really a metal, as many ruthenates and molybdates are.", "The remaining notes are on the crystal's structure and ground state.", "Where a spin is spread over several atoms, as here, the gap in r²SCAN was typically about half of HSE06's in our tests."]}, "run_times": {"this_property": ["HSE06 single point with band energies (124 atoms, 4 k-points, bands at 3 k-points, spin-polarised): 12 min on 32 vCPUs (AMD EPYC).", "r²SCAN single point with independent-particle optics (124 atoms, 54 k-points, 1,074 bands, k·p interpolation between the k-points, spin-polarised): 21 min on 32 vCPUs (AMD EPYC).", "r²SCAN single point with independent-particle optics (124 atoms, 54 k-points, 1 k-point for the optics, 372 empty bands, spin-polarised): 18 min on 32 vCPUs (AMD EPYC).", "Together these used 27 vCPU-hours."]}}